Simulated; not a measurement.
{"formula": "Sr2CeThP4", "space_group": "P2/m", "property": "spin–orbit splittings at the band edges", "method": {"name": "r²SCAN with spin–orbit coupling", "program": "dft", "known_error": "In our tests on 11 semiconductors with no atom heavier than tellurium, r²SCAN's split-off energies were typically 5% under the measured ones (in Carrier and Wei, arXiv:cond-mat/0403409), while its gaps are usually too narrow, and its spin splittings have had only one test against measurement (Sakano et al., arXiv:1205.3005)."}, "notes": ["The bands, and so the gap, were made self-consistent with spin–orbit coupling, with no atom moved.", "The crystal has an inversion, which with time reversal keeps every level twofold, so no band's spins are split.", "Coordinates of k are in the reciprocal axes of the conventional cell.", "The remaining notes are on the crystal's structure and ground state.", "r²SCAN leaves the 4f electron of trivalent Ce at the Fermi level, which can make an insulator a metal. A partly filled 4f shell has several states in r²SCAN, and a calculation can end in one that is up to 0.1 eV per atom above the lowest."], "caution": "The crystal's structure or ground state is in some doubt; see the notes after the results.", "structure": {"cell": {"a": 7.326, "b": 4.232, "c": 7.382, "beta": 109.34}, "sites": [["Sr", "1a", 0, 0, 0], ["Sr", "1e", 0.5, 0.5, 0], ["Ce", "1f", 0, 0.5, 0.5], ["Th", "1g", 0.5, 0, 0.5], ["P", "2m", 0.2366, 0, 0.7203], ["P", "2n", 0.2555, 0.5, 0.2762]], "relaxed_in": "r²SCAN+rVV10", "starting_structure": "a calculated one from the Alexandria database"}, "values": {"r²SCAN_gap_without_the_coupling_eV": 0.78, "r²SCAN_gap_with_the_coupling_eV": 0.69, "valence_top_at": "Γ", "conduction_bottom_at": "zone-boundary point k = (0.5, 0, −0.5)", "valence_spin_splitting_meV": 0, "valence_spin_splitting_coefficient_α_eV_Å": 0, "conduction_spin_splitting_meV": 0, "conduction_spin_splitting_coefficient_α_eV_Å": 0}, "ground_state": {"method": "r²SCAN+rVV10", "program": "dft", "energy_above_hull_meV_per_atom": 2, "magnetic_order": "none"}, "notes_on_the_results": {"notes": ["Without the coupling, the conduction edge at the zone-boundary point k = (0.5, 0, −0.5) has three levels within 171 meV. With it, the second pair of levels there lies 144 meV higher than the first, and the third 280 meV higher. The closest fit to one threefold level has a split-off energy of 169 meV, with the reverse of the coupling's sign in p orbitals. That doesn't count as a value, since they may be unrelated f levels of Ce or Th.", "Without the coupling, the valence edge isn't a threefold level that lies clear of the other bands, so it gets no split-off energy.", "The remaining notes are on the crystal's structure and ground state.", "At its size, the gap in r²SCAN+rVV10 is typically 20 to 40% too narrow, by our tests, and can be under half the real one.", "Its Ce comes out tetravalent, with no moment, which is doubtful in a compound without N, O, F or Cl: in our tests Ce was trivalent in all 30 such compounds that had a gap and a measured structure, though most of their formulas ask for that. So the real crystal, if it exists, may have moments on Ce, and then a narrower gap or none, whatever the method's usual error."]}, "run_times": {"this_property": ["r²SCAN single point, 2 runs (8 atoms): 8 s (48 k-points) and 16 s (200 k-points) on 4 vCPUs (AMD EPYC).", "r²SCAN single point with band energies (8 atoms, 120 k-points, bands at 185 k-points): 16 s on 16 vCPUs (Intel Xeon).", "r²SCAN single point with band energies (8 atoms, 120 k-points, bands at 10 k-points): 12 s on 4 vCPUs (AMD EPYC).", "r²SCAN+SOC single point with band energies (8 atoms, 80 k-points, with a search for the band edges over many further k-points): 13 s on 16 vCPUs (AMD EPYC).", "Together these used 10 vCPU-minutes."]}}